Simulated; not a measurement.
{"formula": "Ca2Co5Ge4", "space_group": "Fmmm", "property": "plasma frequency and Fermi velocity", "method": {"name": "r²SCAN", "program": "The DFT code and BoltzTraP2 26.3.1", "known_error": "In our tests on 28 metals, its plasma frequencies missed the measured ones by 13% in the median and were mostly too high, most of all in the magnets Fe and FeSn, at 1.7 and 2.6 times the measured."}, "notes": ["BoltzTraP2 interpolated the bands from 112 irreducible k-points. The sums over the Fermi surface are at 300 K, without spin–orbit coupling. The plasma frequency is Drude's, unscreened. All electrons are taken to have one mean free path λ, which isn't calculated. Correlations that make electrons heavier are left out.", "These are the figures of the magnetic order that is given, and can change much with that order.", "The remaining notes are on the crystal's structure and ground state.", "r²SCAN puts the magnetic metals Cr, Fe and Co too low in energy beside many of their compounds, so one that has been made can seem unstable, most of all where that element is among its competing phases.", "r²SCAN can give a metal moments that are too large, or that the real one lacks, and can choose the wrong order."], "caution": "The crystal's structure or ground state is in some doubt; see the notes after the results.", "values": {"plasma_frequency_eV": 2.2, "rms_fermi_velocity_1e5_m_per_s": 3.04, "resistivity_times_mean_free_path_1e-16_ohm_m2": 34.9, "lowest_plasma_frequency_eV": 1.22, "highest_plasma_frequency_eV": 3.31, "resistivity_times_mean_free_path_along_best_axis_1e-16_ohm_m2": 18.1, "resistivity_times_mean_free_path_along_worst_axis_1e-16_ohm_m2": 90.7}, "structure": {"cell": {"a": 5.508, "b": 9.701, "c": 13.181}, "sites": [["Ca", "8i", 0, 0, 0.3679], ["Co", "4a", 0, 0, 0], ["Co", "8e", 0.25, 0.25, 0], ["Co", "8f", 0.25, 0.25, 0.25], ["Ge", "16m", 0, 0.1521, 0.1313]], "relaxed_in": "r²SCAN", "starting_structure": "a calculated one from the Alexandria database"}, "ground_state": {"method": "r²SCAN", "program": "dft", "energy_above_hull_meV_per_atom": 125, "magnetic_order": "antiferromagnetic"}, "notes_on_the_results": {"notes": ["The plasma frequency is 3.31 eV along c, 1.45 along a and 1.22 along b, with a root mean square of 2.20. On their own k-mesh, these sums have 0.32 states per eV and atom at the Fermi level.", "The resistivity times λ is 18.1 × 10⁻¹⁶ Ω m² along c, 51.3 along a and 90.7 along b, with a harmonic mean of 34.9.", "The remaining notes are on the crystal's structure and ground state.", "Against the structure on which the magnetic orders were first compared, the lowest one's relaxation strains the crystal by up to 3.5%."]}, "run_times": {"this_property": ["r²SCAN single point with band energies, 3 runs (22 atoms, 240 k-points, spin-polarised): from 35 s (bands at 48 k-points) to 2.5 min (bands at 320 k-points) on 16 vCPUs (AMD EPYC), summing to 4.0 min.", "BoltzTraP2, band interpolation and Boltzmann transport, 2 runs (22 atoms, 18 bands): 4 s (48 irreducible k-points) and 4 s (112 irreducible k-points) on 4 vCPUs (Intel Xeon).", "Together these used 65 vCPU-minutes."]}}